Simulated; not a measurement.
{"formula": "Ti5Nb2", "space_group": "C2/c", "property": "orbital make-up of the electronic states", "method": {"name": "r²SCAN, with Löwdin's projections of the states", "program": "our DFT code", "known_error": "In our tests on 61 crystals, our DFT code and VASP agreed within 0.05 eV on a centre and 1 point on a share nine times in ten, but another choice of orbitals often changes a share by 10 to 60% of itself, and typically moves a centre by 0.1 eV, or by 0.3 for an early metal's d and 0.7 for a metal's p."}, "notes": ["Our DFT code projects the states on free atoms' orbitals, made orthogonal by Löwdin's method, and our own script averages over energy, so counts and shares are approximate.", "A shell's centre is the mean energy of the middle 80% of its filled states, over all its element's atoms, and its marks are the means around their 10% and 90% points. Its count includes its share of the bonds, so a formally empty shell has one too.", "Energies are from the Fermi level, and states are counted down to −17 eV. A shell may have gaps between its marks, so its centre is a mean and needn't be a level. Weight in a distant band can pull a mark far out, and the centre too.", "Densities of states are of both spins, and are converged to about 5%, except beside narrow peaks and in dips. Those at the Fermi level are averaged over about 0.1 eV, so beside a steep edge they take in its tail.", "The rest of the states lies in shells that aren't named, such as most elements' outer s, or in no orbital, as between the atoms. Most metals' empty p shells aren't projected on, so their neighbours' counts and shares take in part of that weight."], "structure": {"cell": {"a": 17.006, "b": 5.309, "c": 5.451, "beta": 93.65}, "sites": [["Ti", "4e", 0, 0.1137, 0.25], ["Ti", "8f", 0.1439, 0.1077, 0.5196], ["Ti", "8f", 0.2143, 0.4027, 0.1655], ["Nb", "8f", 0.0722, 0.3723, 0.8809]], "relaxed_in": "r²SCAN", "starting_structure": "a calculated one from the Alexandria database"}, "values": {"filled_shells": {"Ti 3d": {"electrons_per_atom": 2.9, "centre_eV": -1.35, "lower_mark_eV": -2.8, "upper_mark_eV": -0.3}, "Nb 4d": {"electrons_per_atom": 4.4, "centre_eV": -1.77, "lower_mark_eV": -3.1, "upper_mark_eV": -0.4}}, "states_at_the_fermi_level_per_eV_per_atom": 0.98, "mean_states_per_eV_per_atom_in_ranges_from_the_fermi_level": {"−1.5 to 0 eV": 1.3, "−0.3 to 0 eV": 1.08, "0 to 0.3 eV": 1.23, "0 to 1.5 eV": 1.45}, "shares_at_the_fermi_level_percent": {"Ti 3d": 69, "Nb 4d": 21, "the rest": 10}, "states_at_the_fermi_level_per_eV_per_atom_of_its_element": {"Ti 3d": 0.95, "Nb 4d": 0.72}}, "ground_state": {"method": "r²SCAN", "program": "our DFT code", "energy_above_hull_meV_per_atom": 77, "magnetic_order": "none"}, "notes_on_the_results": {"notes": ["Within 1.5 eV of the Fermi level the density of states, per eV and atom and averaged over about 0.1 eV, is highest (1.76) at +1.35 eV. Within 1.5 eV of the Fermi level it is lowest (0.96) at −0.05 eV."]}, "run_times": {"this_property": ["Our DFT code, r²SCAN single point with density of states (14 atoms, 7×7×7 k-mesh, 2,028-point k-mesh for the density of states): 95 s on 16 vCPUs (Intel Xeon)."]}}